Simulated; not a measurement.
{"formula": "AgIrF6", "space_group": "R-3", "property": "a calculation that gave no result", "of": {"calculation": "magnetocrystalline anisotropy", "settings": {"functional": "r2SCAN", "self-consistent": false}}, "method": {"name": "magnetocrystalline anisotropy, for the crystal as relaxed in r²SCAN", "program": "dft"}, "notes": ["The remaining notes are on the crystal's structure and ground state.", "The ground state's two gaps alone don't show whether spin–orbit coupling has inverted the bands.", "The magnetic orders were compared without spin–orbit coupling, which is strong on Ir, and can change which is lowest.", "r²SCAN can choose the wrong magnetic order, or give one to a crystal that really has none."], "caution": "The crystal's structure or ground state is in some doubt; see the notes after the results.", "structure": {"cell": {"a": 5.176, "c": 15.009}, "sites": [["Ag", "3a", 0, 0, 0], ["Ir", "3b", 0, 0, 0.5], ["F", "18f", 0.0232, 0.3099, 0.4263]], "relaxed_in": "r²SCAN", "starting_structure": "a calculated one, made by putting other elements into a structure from the Materials Project or the Crystallography Open Database and relaxing it with the learned potential PET-OMat"}, "ground_state": {"method": "r²SCAN", "program": "dft", "energy_above_hull_meV_per_atom": 0, "magnetic_order": "antiferromagnetic"}, "notes_on_the_results": {"notes": ["The anisotropy is not settled, since second variation couldn't be solved, and self-consistent runs alone aren't made for an order of so low a symmetry. The finest k-mesh has 75 points, with a smearing of 0.05 eV.", "The remaining notes are on the crystal's structure and ground state.", "In its magnetic order, a distortion strains the crystal by up to 1.6% and shifts atoms by up to 0.04 Å, which is averaged out in the structure that is given.", "Without a U, the gap in r²SCAN of a compound with moments on an open d shell can be several times too narrow."]}, "run_times": {"this_calculation": ["r²SCAN single point with force-theorem magnetic anisotropy, stopped by an error (16 atoms, 75 k-points, spin-polarised): 40 s on 16 vCPUs (AMD EPYC).", "r²SCAN single point (16 atoms, 75 k-points, spin-polarised): 19 s on 16 vCPUs (AMD EPYC).", "pymatgen, Ewald sums of magnetic dipoles: 1 s on 4 vCPUs (AMD EPYC).", "Together these used 16 vCPU-minutes."]}}